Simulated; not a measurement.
{"formula": "Ba4Pd2Zn", "space_group": "Cm", "property": "orbital make-up of the electronic states", "method": {"name": "r²SCAN, with Löwdin's projections of the states", "program": "our DFT code", "known_error": "In our tests on 61 crystals, our DFT code and VASP agreed within 0.05 eV on a centre and 1 point on a share nine times in ten, but another choice of orbitals often changes a share by 10 to 60% of itself, and typically moves a centre by 0.1 eV, or by 0.3 for an early metal's d and 0.7 for a metal's p."}, "notes": ["Our DFT code projects the states on free atoms' orbitals, made orthogonal by Löwdin's method, and our own script averages over energy, so counts and shares are approximate.", "A shell's centre is the mean energy of the middle 80% of its filled states, over all its element's atoms, and its marks are the means around their 10% and 90% points. Its count includes its share of the bonds, so a formally empty shell has one too.", "In our tests against measurement (in arXiv:1505.05245 and arXiv:2007.11150), r²SCAN put the d states of Zn and Cd 1.6 to 3.2 eV too high.", "Energies are from the Fermi level, and states are counted down to −12 eV, or −17 for Ba 5p and Zn 3d. A shell may have gaps between its marks, so its centre is a mean and needn't be a level. Weight in a distant band can pull a mark far out, and the centre too.", "Densities of states are of both spins, and are converged to about 5%, except beside narrow peaks and in dips. Those at the Fermi level are averaged over about 0.1 eV, so beside a steep edge they take in its tail.", "The rest of the states lies in shells that aren't named, such as most elements' outer s, or in no orbital, as between the atoms. Most metals' empty p shells aren't projected on, so their neighbours' counts and shares take in part of that weight.", "The empty d shell of Ba is projected on for the shares, and not for the counts.", "The d shell of Ba is wide enough to take in part of the neighbours' states, so its weight at the Fermi level can be too high.", "These states are calculated without spin–orbit coupling, which would split Ba 5p."], "values": {"filled_shells": {"Ba 5p": {"electrons_per_atom": 6.0, "centre_eV": -14.33, "lower_mark_eV": -14.7, "upper_mark_eV": -14.1}, "Pd 4d": {"electrons_per_atom": 9.7, "centre_eV": -2.78, "lower_mark_eV": -3.2, "upper_mark_eV": -2.3}, "Zn 3d": {"electrons_per_atom": 10.0, "centre_eV": -7.41, "lower_mark_eV": -7.5, "upper_mark_eV": -7.4}}, "states_at_the_fermi_level_per_eV_per_atom": 0.6, "mean_states_per_eV_per_atom_in_ranges_from_the_fermi_level": {"−1.5 to 0 eV": 0.5, "−0.3 to 0 eV": 0.49, "0 to 0.3 eV": 0.86, "0 to 1.5 eV": 1.14}, "shares_at_the_fermi_level_percent": {"Ba 5d": 67, "Pd 4d": 3, "the rest": 30}, "states_at_the_fermi_level_per_eV_per_atom_of_its_element": {"Ba 5d": 0.7, "Pd 4d": 0.071, "Zn 3d": 0.003}}, "structure": {"cell": {"a": 12.993, "b": 9.737, "c": 8.773, "beta": 108.69}, "sites": [["Ba", "2a", 0, 0, 0], ["Ba", "2a", 0.0071, 0, 0.5076], ["Ba", "2a", 0.484, 0, 0.9897], ["Ba", "2a", 0.4975, 0, 0.51], ["Ba", "4b", 0.2222, 0.2364, 0.8627], ["Ba", "4b", 0.2424, 0.2377, 0.369], ["Pd", "2a", 0.2735, 0, 0.1363], ["Pd", "2a", 0.2907, 0, 0.6448], ["Pd", "4b", 0.4241, 0.2684, 0.7122], ["Zn", "2a", 0.7816, 0, 0.1412], ["Zn", "2a", 0.8049, 0, 0.6554]], "relaxed_in": "r²SCAN", "starting_structure": "a calculated one from the Alexandria database"}, "ground_state": {"method": "r²SCAN", "program": "our DFT code", "energy_above_hull_meV_per_atom": 65, "magnetic_order": "none"}, "notes_on_the_results": {"notes": ["Within 1.5 eV of the Fermi level the density of states, per eV and atom and averaged over about 0.1 eV, is highest (1.51) at the upper end of that range. Within 1.5 eV of the Fermi level it is lowest (0.27) at −1.05 eV."]}, "run_times": {"this_property": ["Our DFT code, r²SCAN single point with density of states, 2 runs (14 atoms, 5×5×5 k-mesh, 648-point k-mesh for the density of states): 1.8 to 3.4 min each on 16 vCPUs.", "Of these, the runs added for the analysis of the shells (methods run: r²SCAN) used 29 vCPU-minutes.", "Of these, the runs added for the analysis of the Fermi level (methods run: r²SCAN) used 54 vCPU-minutes.", "A calculation may also rest on runs that weren't added for it."]}}